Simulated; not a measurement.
{"material": "monolayer PdS₂ on NiTe₂", "family": "contacts to monolayer semiconductors", "design": {"channel": "PdS2", "contact": "NiTe2", "face": null}, "system": "monolayer PdS₂ on NiTe₂", "channel": "PdS₂", "contact": "NiTe₂", "contact_structure": "1T", "contact_face": "(0001)", "method": "One unstrained sheet on a slab of the contact, relaxed in r²SCAN+rVV10 by our DFT code, with 0.1 eV of Gaussian smearing, from a structure that the learned potential PET-MAD had chosen and relaxed. The free sheet's HSE06 band edges, with spin–orbit shifts from r²SCAN in VASP, are placed by the electrostatic potential at the sheet's innermost atoms. The values are the cells' weighted mean.", "check_against_measurements": {"summary": "Against published spectra of 18 monolayers on clean conductors (such as those of Bruix et al.), hole barriers were 0.20 eV off (root mean square, and 0.64 at worst), and the change from one channel to another 0.13 eV off, while three monolayer transistors' electron barriers (Xing et al. and Liu et al.) were 0.16 to 0.63 eV under the calculated ones. The change from one contact to another is much less sure: in those spectra it was 0.23 eV off, no better than predicting no change (0.20), and in devices, mostly of thicker flakes that were calculated as one sheet, it was 0.34 eV off against 0.42, a gain that rests on one laboratory's series, with only 5 of 14 large calculated changes measured at half their size or more. One more measured contact gave no result, as its relaxation didn't settle. A later comparison, with one spectrum each of MoSSe, WSSe, PtTe₂, phosphorene, arsenene and PbI₂ (such as that of Sakano et al.), was worse: their hole barriers were 0.38 eV off (0.73 for phosphorene), and a change of channel 0.41 eV, against 0.73 for predicting none. Beyond those, only the dichalcogenides of Mo and W, PtSe₂, InSe and GaSe were compared. The other properties, the metallic compounds and most of the other contacts weren't.", "properties": {"electron barrier": {"bar": "missed, with an error of 0.23 eV in a change of contact in spectra, against 0.20 for predicting no change, though it met the bar in devices and, over all the spectra, for a change of channel", "least_change_taken_as_resolved": "0.45 eV"}, "hole barrier": {"bar": "missed, with an error of 0.23 eV in a change of contact in spectra, against 0.20 for predicting no change, though it met the bar in devices and, over all the spectra, for a change of channel", "least_change_taken_as_resolved": "0.45 eV"}}, "failed": {"a barrier's change between two contacts, against spectra": "an error in a change of 0.23 eV, against a bar of 0.40 and 0.20 for predicting no change, though it beat that against devices"}}, "limits": "This is an ideal, clean and static contact to an undoped sheet, unlike a metal that is evaporated straight onto one. The free sheet's edges are moved rigidly, which leaves out the contact's screening of the gap and the mixing of their states. Barriers read from transistors can be far lower. Only pure Fe, Co and Ni have spin, and no charge density wave is looked for. The sheet can shift one thin slab's work function by up to about 0.3 eV.", "definitions": "The electron barrier is the sheet's conduction edge less the Fermi level, and the hole barrier the Fermi level less its valence edge. The spacing is between the two facing planes of atoms. The work of separation parts the two without letting either relax.", "free_sheet": {"structure": "pentagonal", "lattice_A": [5.407, 5.526], "ionisation_energy_eV": 6.224, "electron_affinity_eV": 3.987}, "values": {"electron_barrier_eV": 0.637, "hole_barrier_eV": 1.6, "work_function_of_slab_underside_eV": 4.659, "vacuum_level_change_on_adding_sheet_eV": 0.004, "rigid_work_of_separation_J_per_m2": 0.316, "spacing_between_outer_planes_A": 3.154}, "cells": [{"contact_thickness": "2 layers", "contact_strains": [0.0302, -0.0319], "area_A2": 179.28, "weight": 1, "values": {"electron_barrier_eV": 0.637, "hole_barrier_eV": 1.6, "work_function_of_slab_underside_eV": 4.659, "vacuum_level_change_on_adding_sheet_eV": 0.004, "rigid_work_of_separation_J_per_m2": 0.316, "spacing_between_outer_planes_A": 3.154}, "largest_force_eV_per_A": 0.031, "structure_from_learned_potential": {"cell_A": [[5.407, 5.526, 0.0], [-16.221, 16.578, 0.0], [0.0, 0.0, 26.546]], "symbols": ["S", "S", "Pd", "Pd", "S", "S", "S", "S", "Pd", "Pd", "S", "S", "S", "S", "Pd", "Pd", "S", "S", "S", "S", "Pd", "Pd", "S", "S", "S", "S", "Pd", "Pd", "S", "S", "S", "S", "Pd", "Pd", "S", "S", "Te", "Te", "Te", "Te", "Te", "Te", "Te", "Te", "Te", "Te", "Te", "Te", "Te", "Te", "Ni", "Ni", "Ni", "Ni", "Ni", "Ni", "Ni", "Ni", "Ni", "Ni", "Ni", "Ni", "Ni", "Ni", "Te", "Te", "Te", "Te", "Te", "Te", "Te", "Te", "Te", "Te", "Te", "Te", "Te", "Te", "Te", "Te", "Te", "Te", "Te", "Te", "Te", "Te", "Te", "Te", "Te", "Te", "Te", "Te", "Ni", "Ni", "Ni", "Ni", "Ni", "Ni", "Ni", "Ni", "Ni", "Ni", "Ni", "Ni", "Ni", "Ni", "Te", "Te", "Te", "Te", "Te", "Te", "Te", "Te", "Te", "Te", "Te", "Te", "Te", "Te"], "positions_A": [[-13.453, 21.272, 19.546], [-11.885, 24.055, 19.512], [-11.314, 21.898, 18.868], [-8.597, 24.65, 18.848], [-10.752, 25.247, 18.242], [-9.16, 22.499, 18.224], [-13.481, 26.82, 19.428], [-11.865, 29.577, 19.443], [-11.318, 27.415, 18.811], [-8.614, 30.182, 18.802], [-10.768, 30.78, 18.139], [-9.143, 27.998, 18.249], [-8.072, 15.767, 19.414], [-6.449, 18.53, 19.388], [-5.923, 16.368, 18.74], [-3.222, 19.135, 18.751], [-5.356, 19.752, 18.104], [-3.764, 16.962, 18.118], [-8.027, 21.279, 19.468], [-6.442, 24.038, 19.472], [-5.901, 21.903, 18.749], [-3.198, 24.67, 18.778], [-5.362, 25.284, 18.206], [-3.75, 22.518, 18.128], [-2.629, 10.226, 19.494], [-1.067, 12.992, 19.477], [-0.506, 10.847, 18.772], [2.201, 13.614, 18.807], [0.044, 14.248, 18.253], [1.646, 11.465, 18.146], [-2.7, 15.782, 19.467], [-1.104, 18.543, 19.514], [-0.534, 16.387, 18.882], [2.184, 19.141, 18.845], [0.019, 19.71, 18.204], [1.619, 16.987, 18.29], [-11.005, 12.334, 15.141], [-12.171, 15.941, 15.161], [-5.976, 7.968, 15.04], [-7.083, 11.563, 15.144], [-8.289, 15.095, 15.163], [-9.456, 18.695, 15.117], [0.162, 0.164, 15.112], [-0.995, 3.731, 15.065], [-2.103, 7.231, 15.058], [-3.245, 10.737, 15.044], [-4.37, 14.342, 15.089], [2.888, 2.913, 15.167], [1.724, 6.503, 15.029], [0.589, 9.995, 15.009], [-8.837, 12.971, 13.843], [-9.998, 16.535, 13.849], [-3.83, 8.623, 13.732], [-4.961, 12.205, 13.793], [-6.138, 15.737, 13.823], [-12.696, 13.788, 13.838], [-13.87, 17.35, 13.831], [1.197, 4.32, 13.791], [0.019, 7.874, 13.696], [-1.128, 11.393, 13.693], [-7.66, 9.456, 13.772], [-11.171, 20.108, 13.819], [3.898, 7.099, 13.756], [-2.677, 5.117, 13.706], [-10.539, 14.408, 12.543], [-11.704, 17.96, 12.54], [-5.522, 10.093, 12.471], [-6.701, 13.615, 12.524], [-7.845, 17.174, 12.543], [-14.402, 15.21, 12.532], [0.67, 2.184, 12.493], [-0.504, 5.718, 12.443], [-1.702, 9.272, 12.411], [-2.828, 12.862, 12.461], [-9.401, 10.867, 12.512], [3.362, 4.937, 12.495], [2.196, 8.496, 12.429], [-4.389, 6.52, 12.404], [-11.2, 12.236, 9.633], [-12.359, 15.789, 9.633], [-6.179, 7.894, 9.633], [-7.338, 11.447, 9.633], [-8.497, 14.999, 9.633], [-9.655, 18.552, 9.633], [0.0, 0.0, 9.633], [-1.159, 3.552, 9.633], [-2.317, 7.105, 9.633], [-3.476, 10.657, 9.633], [-4.635, 14.21, 9.633], [2.704, 2.763, 9.633], [1.545, 6.316, 9.633], [0.386, 9.868, 9.633], [-9.012, 12.894, 8.338], [-10.17, 16.447, 8.338], [-3.991, 8.552, 8.338], [-5.15, 12.105, 8.338], [-6.308, 15.657, 8.338], [-12.874, 13.684, 8.338], [-14.032, 17.236, 8.338], [1.03, 4.21, 8.338], [-0.129, 7.763, 8.338], [-1.287, 11.315, 8.338], [-7.853, 9.342, 8.338], [-11.329, 19.999, 8.338], [3.733, 6.973, 8.338], [-2.832, 5.0, 8.338], [-10.685, 14.342, 7.0], [-11.844, 17.894, 7.0], [-5.664, 10.0, 7.0], [-6.823, 13.552, 7.0], [-7.982, 17.104, 7.0], [-14.547, 15.131, 7.0], [0.515, 2.105, 7.0], [-0.644, 5.658, 7.0], [-1.802, 9.21, 7.0], [-2.961, 12.763, 7.0], [-9.527, 10.789, 7.0], [3.218, 4.868, 7.0], [2.06, 8.421, 7.0], [-4.506, 6.447, 7.0]]}, "structure_after_dft": {"cell_A": [[5.407, 5.526, 0.0], [-16.221, 16.578, 0.0], [0.0, 0.0, 26.546]], "symbols": ["S", "S", "Pd", "Pd", "S", "S", "S", "S", "Pd", "Pd", "S", "S", "S", "S", "Pd", "Pd", "S", "S", "S", "S", "Pd", "Pd", "S", "S", "S", "S", "Pd", "Pd", "S", "S", "S", "S", "Pd", "Pd", "S", "S", "Te", "Te", "Te", "Te", "Te", "Te", "Te", "Te", "Te", "Te", "Te", "Te", "Te", "Te", "Ni", "Ni", "Ni", "Ni", "Ni", "Ni", "Ni", "Ni", "Ni", "Ni", "Ni", "Ni", "Ni", "Ni", "Te", "Te", "Te", "Te", "Te", "Te", "Te", "Te", "Te", "Te", "Te", "Te", "Te", "Te", "Te", "Te", "Te", "Te", "Te", "Te", "Te", "Te", "Te", "Te", "Te", "Te", "Te", "Te", "Ni", "Ni", "Ni", "Ni", "Ni", "Ni", "Ni", "Ni", "Ni", "Ni", "Ni", "Ni", "Ni", "Ni", "Te", "Te", "Te", "Te", "Te", "Te", "Te", "Te", "Te", "Te", "Te", "Te", "Te", "Te"], "positions_A": [[-13.443, 21.279, 19.596], [-11.881, 24.06, 19.546], [-11.312, 21.908, 18.895], [-8.58, 24.66, 18.897], [-10.732, 25.253, 18.264], [-9.148, 22.511, 18.257], [-13.466, 26.824, 19.439], [-11.851, 29.582, 19.447], [-11.307, 27.424, 18.824], [-8.596, 30.193, 18.799], [-10.75, 30.793, 18.119], [-9.13, 27.999, 18.254], [-8.054, 15.77, 19.417], [-6.44, 18.526, 19.402], [-5.915, 16.376, 18.731], [-3.203, 19.145, 18.746], [-5.349, 19.766, 18.109], [-3.745, 16.973, 18.121], [-8.019, 21.278, 19.521], [-6.432, 24.041, 19.535], [-5.9, 21.914, 18.789], [-3.185, 24.681, 18.806], [-5.359, 25.293, 18.239], [-3.757, 22.536, 18.138], [-2.615, 10.232, 19.505], [-1.056, 12.987, 19.515], [-0.494, 10.855, 18.781], [2.218, 13.623, 18.821], [0.056, 14.259, 18.28], [1.657, 11.481, 18.145], [-2.686, 15.788, 19.503], [-1.098, 18.553, 19.533], [-0.523, 16.398, 18.916], [2.205, 19.152, 18.868], [0.043, 19.719, 18.198], [1.624, 17.001, 18.29], [-10.954, 12.36, 15.119], [-12.099, 16.01, 15.158], [-5.917, 8.014, 14.94], [-7.008, 11.599, 15.083], [-8.219, 15.129, 15.15], [-9.383, 18.763, 15.102], [0.214, 0.221, 15.089], [-0.94, 3.797, 15.007], [-2.044, 7.293, 14.988], [-3.17, 10.782, 14.947], [-4.302, 14.379, 15.023], [2.949, 2.976, 15.146], [1.785, 6.563, 14.979], [0.648, 10.052, 14.93], [-8.782, 13.024, 13.804], [-9.925, 16.6, 13.828], [-3.764, 8.683, 13.624], [-4.9, 12.256, 13.706], [-6.082, 15.787, 13.773], [-12.622, 13.85, 13.816], [-13.804, 17.411, 13.809], [1.267, 4.38, 13.734], [0.091, 7.927, 13.621], [-1.06, 11.449, 13.589], [-7.601, 9.505, 13.683], [-11.105, 20.166, 13.79], [3.968, 7.157, 13.698], [-2.607, 5.173, 13.628], [-10.471, 14.475, 12.526], [-11.632, 18.018, 12.531], [-5.464, 10.151, 12.385], [-6.65, 13.675, 12.475], [-7.779, 17.239, 12.523], [-14.324, 15.269, 12.524], [0.752, 2.237, 12.456], [-0.425, 5.773, 12.383], [-1.618, 9.323, 12.316], [-2.77, 12.917, 12.378], [-9.344, 10.93, 12.466], [3.444, 4.991, 12.453], [2.274, 8.549, 12.368], [-4.305, 6.572, 12.312], [-11.2, 12.236, 9.666], [-12.359, 15.789, 9.666], [-6.179, 7.894, 9.666], [-7.338, 11.447, 9.666], [-8.497, 14.999, 9.666], [-9.655, 18.552, 9.666], [0.0, 0.0, 9.666], [-1.159, 3.552, 9.666], [-2.317, 7.105, 9.666], [-3.476, 10.657, 9.666], [-4.635, 14.21, 9.666], [2.704, 2.763, 9.666], [1.545, 6.316, 9.666], [0.386, 9.868, 9.666], [-9.012, 12.894, 8.377], [-10.17, 16.447, 8.377], [-3.991, 8.552, 8.377], [-5.15, 12.105, 8.377], [-6.308, 15.657, 8.377], [-12.874, 13.684, 8.377], [-14.032, 17.236, 8.377], [1.03, 4.21, 8.377], [-0.129, 7.763, 8.377], [-1.287, 11.315, 8.377], [-7.853, 9.342, 8.377], [-11.329, 19.999, 8.377], [3.733, 6.973, 8.377], [-2.832, 5.0, 8.377], [-10.685, 14.342, 7.049], [-11.844, 17.894, 7.049], [-5.664, 10.0, 7.049], [-6.823, 13.552, 7.049], [-7.982, 17.104, 7.049], [-14.547, 15.131, 7.049], [0.515, 2.105, 7.049], [-0.644, 5.658, 7.049], [-1.802, 9.21, 7.049], [-2.961, 12.763, 7.049], [-9.527, 10.789, 7.049], [3.218, 4.868, 7.049], [2.06, 8.421, 7.049], [-4.506, 6.447, 7.049]]}}], "notes_on_the_results": {"notes": ["the contact's top layer has distorted, by up to 0.13 Å, as in a charge density wave that fits this cell or by the sheet's pull, while the slab's bottom was held flat, so the barriers and the step in the vacuum level include any change that this makes in the contact"]}, "run_times": ["starting structure from the learned potential PET-MAD (120 atoms): 73 s on 16 vCPUs (AMD EPYC).", "r²SCAN+rVV10 relaxation in our DFT code (120 atoms): 1,151 s on 60 vCPUs (AMD EPYC).", "r²SCAN+rVV10 single point in our DFT code (120 atoms): 185 s on 60 vCPUs (AMD EPYC).", "r²SCAN+rVV10 single points on the whole and its two parts in our DFT code (120 atoms): 212 s on 60 vCPUs (AMD EPYC)."]}